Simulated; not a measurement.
{"formula": "HfTa3C4", "space_group": "Pm-3m", "property": "pair of antisites", "of": {"defect": "Hf and Ta on each other's sites", "charge": 0}, "method": {"name": "r²SCAN supercell, relaxed in a fixed cell", "program": "dft", "known_error": "It wasn't checked against measurement; in our tests larger cells changed it by up to 0.52 eV, and may change it by more where the two atoms aren't neighbours or leave their sites."}, "notes": ["Two nearby atoms of unlike elements, from among Hf and Ta, were exchanged in a supercell of 72 atoms that repeats every 10.1 Å, and all atoms were relaxed in the fixed cell.", "The values leave out spin–orbit coupling."], "values": {"energy_to_exchange_two_nearby_atoms_eV": -0.19}, "structure": {"cell": {"a": 4.5}, "sites": [["Hf", "1a", 0, 0, 0], ["Ta", "3c", 0, 0.5, 0.5], ["C", "1b", 0.5, 0.5, 0.5], ["C", "3d", 0.5, 0, 0]], "relaxed_in": "r²SCAN", "starting_structure": "a calculated one from the Alexandria database"}, "ground_state": {"method": "r²SCAN", "program": "dft", "energy_above_hull_meV_per_atom": 11, "magnetic_order": "none"}, "notes_on_the_results": {"notes": ["The pair is Hf–Ta (3.18 Å), whose exchange takes −0.19 eV. Since that is below zero, the crystal is lower with some atoms exchanged than in this order.", "The mean distance to the atoms that were nearest to each site goes from 2.25 to 2.22 Å with Ta on Hf's site (6 C) and from 2.25 to 2.28 Å with Hf on Ta's site (6 C).", "A learned potential (PET-OMat) gave DFT its first guess, and found no other low minimum by pushing the atoms around this pair, leaving aside any in which it goes back."]}, "run_times": {"this_property": ["The learned potential PET-OMat, relaxations of a supercell with an antisite pair (72 atoms, 1 defect position): 18 s on 16 vCPUs (AMD EPYC).", "r²SCAN relaxation in a fixed cell, 2 runs (72 atoms, 3×3×3 k-mesh, 4 steps): 64 to 70 s each on 16 vCPUs (AMD EPYC).", "r²SCAN single point, 3 runs (72 atoms): from 1.7 min (3×3×3 k-mesh, spin-polarised) to 3.9 min (162 k-points) on 16 vCPUs (AMD EPYC), summing to 7.5 min.", "r²SCAN single point, 2 runs (8 atoms): 7 s (1,458 k-points) and 35 s (243 k-points) on 4 vCPUs (Intel Xeon).", "Together these used 2.7 vCPU-hours.", "Its runs, timed or not, include those on the perfect crystal."]}}